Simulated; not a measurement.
{"formula": "WCrMnAl", "space_group": "F-43m", "property": "Bader charges", "method": {"name": "r²SCAN, with Bader's analysis of the density", "program": "our DFT code", "known_error": "In our tests on over 100 crystals, our DFT code's and VASP's mean charges of an element differed by 0.01 e in the median, and by about 0.3 e at most, in perchlorates, where our DFT code's match a calculation with all the electrons."}, "notes": ["A Bader charge is not an oxidation state: in a salt it's usually smaller, and in an alloy it also counts how the atoms share the space.", "Our own script averages the atoms' charges, and gives any maximum of the density on a bond between two like atoms of a non-metal or metalloid to those atoms.", "Electrons between the atoms, as in an electride, count as an atom's unless the density has a maximum there.", "The values leave out spin–orbit coupling.", "The remaining notes are on the crystal's structure and ground state.", "r²SCAN puts the magnetic metals Cr, Fe and Co too low in energy beside many of their compounds, so one that has been made can seem unstable, most of all where that element is among its competing phases.", "r²SCAN can give a metal moments that are too large, or that the real one lacks, and can choose the wrong order."], "structure": {"cell": {"a": 5.938}, "sites": [["W", "4a", 0, 0, 0], ["Cr", "4c", 0.25, 0.25, 0.25], ["Mn", "4d", 0.75, 0.75, 0.75], ["Al", "4b", 0.5, 0.5, 0.5]], "relaxed_in": "r²SCAN", "starting_structure": "a calculated one from the Open Quantum Materials Database"}, "values": {"mean_charges_e": {"W": -0.62, "Cr": -0.06, "Mn": -0.7, "Al": 1.39}, "mean_basin_volumes_Å3": {"W": 18.4, "Cr": 12.4, "Mn": 14.1, "Al": 7.5}}, "ground_state": {"method": "r²SCAN", "program": "our DFT code", "energy_above_hull_meV_per_atom": 128, "magnetic_order": "ferrimagnetic"}, "run_times": {"this_property": ["Our DFT code, r²SCAN single point with Bader charges (4 atoms, 16×16×16 k-mesh, spin-polarised): 86 s on 4 vCPUs (Intel Xeon)."]}}